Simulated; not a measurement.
{"formula": "YAtCl2", "space_group": "C2/m", "property": "band gap", "method": {"name": "HSE06, without phonons or spin–orbit coupling, but for the values that name the coupling", "program": "dft", "known_error": "We have no test against measurement on compounds of At, and in our tests on ten ionic halides to which it gave 4 to 6 eV, HSE06 was 1.1 to 2.6 eV narrower than the measured band gap."}, "notes": ["HSE06's band edges were sought on its k-mesh, at points where the ground state's bands lie at or near their edges, and where its own levels pointed to a narrower gap. So a place that symmetry doesn't fix is usually taken from those bands, and is only rough.", "The change that spin–orbit coupling makes to the gap is from HSE06 made self-consistent with it.", "Coordinates of k are in the reciprocal axes of the conventional cell.", "The remaining notes are on the crystal's structure and ground state.", "Nearly all the compounds of At from which the hull is built are copies of like elements' compounds, so a missing competing phase is likelier than usual.", "Spin–orbit coupling, left out unless a result names it, is strong in At. In our r²SCAN tests it raised four astatides' formation energies by 0.2 eV per At atom, lowered KAtF₄'s by as much, and narrowed the astatides' gaps by up to 0.9 eV."], "values": {"band_gap_eV": 3.85, "gap_type": "indirect", "valence_top_at": "near k = (0.64, 0, −0.46)", "conduction_bottom_at": "zone-boundary point k = (0, 1, 0)", "least_direct_gap_eV": 4.1, "least_direct_gap_at": "zone-boundary point k = (0, 1, 0)", "band_gap_with_spin_orbit_eV": 3.24, "least_direct_gap_with_spin_orbit_eV": 3.4}, "structure": {"cell": {"a": 6.725, "b": 13.084, "c": 6.483, "beta": 99.42}, "sites": [["Y", "4g", 0, 0.1689, 0], ["At", "4i", 0.2277, 0, 0.2833], ["Cl", "8j", 0.2157, 0.3091, 0.2328]], "relaxed_in": "r²SCAN+rVV10", "starting_structure": "a guess, made by putting other elements into another crystal's structure, with its cell estimated from like compounds, by learned potentials and a fit to DFT's volumes"}, "ground_state": {"method": "r²SCAN+rVV10", "program": "dft", "energy_above_hull_meV_per_atom": 25, "band_gap_eV": 3.25, "band_gap_with_spin_orbit_eV": 2.7, "magnetic_order": "none"}, "run_times": {"this_property": ["HSE06 single point with band energies, 2 runs (8 atoms): 9 s (20 k-points, bands at 1 k-point) and 30 s (3×3×3 k-mesh, bands at 7 k-points) on 16 vCPUs.", "HSE06+SOC single point with band energies (8 atoms, 20 k-points, bands at 1 k-point): 4.4 min on 16 vCPUs (Intel Xeon).", "Together these used 81 vCPU-minutes."]}}